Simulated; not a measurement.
{"material": "amorphous SiO₂/largely crystalline HfO₂ with an oxide layer of 75% W and 25% Yb", "family": "dipole layers between amorphous silica and largely crystalline hafnia", "design": {"dopant": "W", "codopant": "Yb", "share": 25}, "added_cations_1e14_per_cm2": {"W": 5.44, "Yb": 1.81}, "method": "Learned potentials made this structure. NEP89 quenched the two films, and PET-MAD relaxed them, and then, with every mass set to 25 u, melted the middle of the stack at 5000 K, held it at 3200 K for 4.5 ps, cooled it to 1400 K in 9 ps and then to 100 K, and relaxed it. r²SCAN in VASP at 420 eV (PAW, Γ point, dipole correction) then relaxed it for up to 12 steps, towards 0.12 eV/Å. Atoms tagged 0 stayed where the potentials put them, and those tagged 2 moved as one body. A threshold shift is the vacuum step of a blank, which is the same stack with a layer of HfO₂, less this stack's. The learned potential is poor for open 4f shells, so it melted Lu in place of Yb, and only the DFT relaxation tells the two apart. There Yb is trivalent, with its 4f electrons held in the core, so their levels are left out of the gap. Our DFT code has no PAW file of Eu, Gd or Yb with 4f in the core, so VASP calculated these cells. The undoped ones are our DFT code's.", "check_against_measurements": "This method missed its check: for six elements, differences between mean shifts were 0.32 V off, where 0.25 was allowed and predicting no change gives 0.44. That supports a large change's direction, and not its size. The other quantities are unchecked. No measured shift was compared for W. No measured shift was compared for Yb.", "limits": "There is no silicon channel, gate metal or fixed charge, and the layer was put at the interface by hand. The potentials have no explicit long-range electrostatics. PET-MAD's energies favour large dipoles more than r²SCAN's do, so it probably exaggerates differences between layers. The slab's free faces can set its gap. The melt's height is fixed by an assumed volume for each oxide, which the added thickness mostly repeats.", "note": "This is one small glass. Its step scatters from glass to glass by 0.6 to 1.2 V, depending on the layer, so only the mean of many is a prediction. A state's shares are of its weight inside VASP's PAW spheres, and another division would give other shares.", "zero_of_the_shifts": "The blank only adds HfO₂ to HfO₂, which should shift nothing, yet its vacuum step lies 0.26 ± 0.05 V from that of the stack with no layer, for an unknown cause. So the zero of these shifts is unsure by about that much, and those from the blank were mostly more negative than the measured ones. This layer's mean shift is negative from the blank and positive from the stack with no layer, so the calculation doesn't show which way it moves a threshold.", "threshold_shift_of_all_cells_V": {"mean": -0.183, "standard_error": 0.09, "cells": 126, "mean_from_the_stack_with_no_layer": 0.083}, "r2SCAN": {"vacuum_step_hafnia_less_silica_eV": -1.617, "slab_gap_eV": 2.836, "highest_filled_state_shares": {"O": 0.97, "Si": 0.02, "Hf": 0.0, "Yb": 0.0, "W": 0.01}, "lowest_empty_state_shares": {"O": 0.22, "Si": 0.0, "Hf": 0.01, "Yb": 0.02, "W": 0.74}, "threshold_shift_V": -0.386, "largest_force_left_eV_per_angstrom": 1.243, "dopants": {"W": {"effective_coordination_number": 4.6, "oxygen_bond_angstrom": 1.849, "share_of_its_oxygens_on_Si": 0.18, "share_of_its_oxygens_on_Hf": 0.43}, "Yb": {"effective_coordination_number": 6.57, "oxygen_bond_angstrom": 2.276, "share_of_its_oxygens_on_Si": 0.25, "share_of_its_oxygens_on_Hf": 0.33}}, "Si_O_Si_bridges": 45, "oxygens_on_one_Si": 7, "O_O_bonds": 0}, "structure_from_the_learned_potentials": {"cell_angstrom": [10.5, 10.5, 31.0], "elements": "O O Si O Si Si Si O O O O Si O O O O O O O Si O Si O Si O Si Si O O Si O Si O O O O O Si O O Si O Si Si O O Si O O O O Si Si O O O Si O Si O O O O O O O O Si O Si Si O Hf O O Hf O Hf O O Hf O Hf O O O O O Hf Hf O O Hf O O O O Hf O O Hf O O O O O O O Hf Hf O O O O Hf O Hf O Hf Hf O O Hf Hf Hf O O Hf O O Hf O Hf O O O O Hf O Hf O O O O Yb O O O O O O O W Yb O O O O O W W O O O O O O O O W W W O", "tags": "01110001101101101001010101101101101111000100010111111011000110001001110122111111122221211221121121211211112212212122222112221121222221112211212111111111111111111111111111111", "positions_angstrom": [[1.367, 3.552, 9.295], [0.438, 1.9, 11.168], [6.727, 5.137, 9.788], [4.377, 3.067, 13.255], [2.68, 0.043, 7.5], [1.785, 3.06, 7.798], [7.221, 2.867, 6.184], [7.604, 9.296, 14.604], [8.896, 9.034, 11.199], [1.906, 1.447, 7.732], [6.538, 9.743, 12.06], [4.914, 6.866, 11.618], [5.672, 4.278, 8.887], [0.871, 9.846, 11.962], [5.375, 7.453, 13.086], [3.459, 10.0, 8.846], [2.295, 3.365, 12.079], [0.466, 3.497, 6.873], [2.461, 7.602, 8.825], [4.095, 0.458, 15.566], [6.526, 1.433, 5.782], [4.916, 4.555, 13.251], [8.234, 2.994, 7.536], [7.651, 10.014, 10.855], [9.153, 5.465, 6.806], [4.716, 6.989, 14.516], [8.449, 1.604, 12.667], [6.089, 9.77, 7.016], [8.147, 1.044, 11.164], [6.577, 10.167, 13.69], [8.081, 5.749, 9.124], [10.492, 8.839, 11.063], [0.203, 4.646, 11.147], [5.876, 3.805, 6.396], [3.083, 7.966, 16.939], [0.276, 7.289, 11.417], [6.107, 6.421, 10.604], [1.181, 3.366, 10.928], [10.291, 7.312, 8.119], [7.688, 7.738, 7.594], [4.943, 3.433, 7.707], [1.395, 1.185, 18.219], [8.811, 6.591, 7.927], [9.366, 3.856, 6.653], [3.839, 0.305, 6.352], [3.94, 7.992, 10.933], [5.399, 0.698, 6.749], [1.953, 1.249, 13.335], [8.719, 5.777, 12.314], [6.534, 4.606, 13.263], [4.261, 5.427, 12.015], [10.312, 5.89, 12.063], [7.812, 4.436, 12.318], [5.242, 8.067, 8.806], [7.254, 4.057, 10.856], [2.785, 9.961, 15.287], [3.756, 8.474, 9.378], [8.5, 3.417, 5.264], [6.584, 8.789, 8.184], [5.17, 10.325, 14.482], [7.645, 0.858, 18.335], [1.533, 9.385, 7.203], [3.312, 3.668, 7.497], [7.314, 9.8, 9.233], [7.259, 1.167, 13.662], [0.505, 9.265, 9.596], [5.182, 1.82, 7.939], [0.716, 0.878, 12.398], [8.716, 3.173, 12.762], [2.84, 2.611, 13.668], [1.046, 8.33, 8.382], [3.513, 1.872, 15.135], [8.338, 9.65, 24.202], [4.84, 0.586, 25.729], [4.452, 6.014, 18.434], [1.254, 0.102, 20.009], [1.377, 9.399, 21.927], [4.858, 5.455, 20.473], [8.494, 6.723, 14.943], [4.781, 1.647, 22.09], [10.036, 2.747, 21.562], [10.085, 5.518, 23.92], [1.333, 4.399, 24.206], [3.088, 0.262, 23.917], [3.086, 5.51, 23.911], [4.209, 8.559, 19.551], [10.088, 0.268, 23.909], [0.726, 9.183, 16.716], [1.333, 5.332, 20.516], [6.587, 6.986, 25.302], [1.335, 0.584, 25.73], [5.05, 4.197, 22.034], [4.85, 10.499, 19.132], [1.333, 3.026, 25.68], [3.092, 3.999, 20.264], [5.802, 1.754, 19.73], [4.832, 3.028, 25.684], [8.334, 5.458, 20.502], [3.085, 2.984, 23.724], [8.188, 1.619, 21.475], [6.378, 2.65, 21.666], [8.334, 5.838, 25.736], [4.8, 9.345, 22.092], [8.33, 4.137, 22.059], [8.352, 6.905, 21.916], [1.239, 1.542, 21.533], [10.086, 8.241, 23.723], [6.586, 8.239, 23.719], [6.507, 8.097, 21.592], [10.087, 6.988, 25.308], [4.837, 5.837, 25.725], [4.875, 6.877, 21.944], [10.088, 2.992, 23.722], [3.233, 0.667, 20.113], [3.088, 6.983, 25.299], [3.087, 8.236, 23.715], [10.088, 1.734, 25.304], [6.588, 0.267, 23.912], [6.588, 1.732, 25.307], [3.058, 2.503, 21.611], [3.084, 6.51, 20.466], [8.338, 0.585, 25.73], [1.337, 9.65, 24.201], [3.087, 1.733, 25.308], [10.078, 8.016, 21.616], [8.699, 8.706, 16.954], [8.336, 8.28, 25.675], [3.177, 8.191, 21.646], [4.836, 8.278, 25.673], [8.339, 3.026, 25.677], [4.836, 4.395, 24.205], [6.588, 5.514, 23.914], [8.337, 4.402, 24.207], [1.756, 8.658, 19.319], [7.767, 6.293, 17.507], [6.608, 6.519, 20.187], [1.339, 8.278, 25.674], [4.838, 9.649, 24.201], [1.611, 6.223, 18.516], [8.314, 0.062, 20.19], [1.339, 5.837, 25.731], [6.577, 9.534, 20.01], [6.582, 2.988, 23.726], [9.898, 9.324, 19.884], [9.515, 9.965, 15.315], [1.937, 3.721, 14.591], [9.99, 1.451, 19.692], [1.173, 6.797, 21.893], [0.591, 5.762, 13.504], [4.545, 5.383, 14.609], [8.347, 9.434, 22.0], [6.802, 3.965, 19.864], [7.053, 2.605, 18.434], [10.489, 7.798, 18.196], [4.549, 0.24, 17.151], [9.648, 4.28, 15.257], [6.103, 2.962, 17.081], [8.778, 3.184, 18.074], [9.8, 0.863, 13.307], [1.802, 8.455, 15.377], [7.566, 7.418, 16.186], [3.164, 7.513, 14.473], [10.115, 4.158, 20.153], [0.476, 8.711, 14.229], [9.902, 1.339, 16.381], [9.938, 6.65, 19.963], [0.821, 3.69, 17.138], [5.708, 7.477, 15.718], [1.279, 4.015, 22.111], [3.173, 7.267, 18.546], [0.7, 4.943, 15.14], [10.498, 2.26, 17.759], [0.93, 6.581, 16.02]]}, "structure_after_r2SCAN": {"cell_angstrom": [10.5, 10.5, 31.0], "elements": "O O Si O Si Si Si O O O O Si O O O O O O O Si O Si O Si O Si Si O O Si O Si O O O O O Si O O Si O Si Si O O Si O O O O Si Si O O O Si O Si O O O O O O O O Si O Si Si O Hf O O Hf O Hf O O Hf O Hf O O O O O Hf Hf O O Hf O O O O Hf O O Hf O O O O O O O Hf Hf O O O O Hf O Hf O Hf Hf O O Hf Hf Hf O O Hf O O Hf O Hf O O O O Hf O Hf O O O O Yb O O O O O O O W Yb O O O O O W W O O O O O O O O W W W O", "tags": "01110001101101101001010101101101101111000100010111111011000110001001110122111111122221211221121121211211112212212122222112221121222221112211212111111111111111111111111111111", "positions_angstrom": [[1.367, 3.552, 9.295], [0.391, 1.845, 11.064], [6.717, 5.15, 9.796], [4.274, 3.085, 13.19], [2.68, 0.043, 7.5], [1.785, 3.06, 7.798], [7.221, 2.867, 6.184], [7.284, 9.015, 14.637], [8.871, 9.035, 11.206], [1.906, 1.447, 7.732], [6.461, 9.652, 12.018], [4.867, 6.882, 11.615], [5.672, 4.278, 8.887], [0.852, 9.782, 11.945], [5.205, 7.48, 13.12], [3.459, 10.0, 8.846], [2.159, 3.437, 12.052], [0.466, 3.497, 6.873], [2.461, 7.602, 8.825], [3.822, 0.399, 15.354], [6.526, 1.433, 5.782], [4.802, 4.575, 13.222], [8.234, 2.994, 7.536], [7.607, 9.974, 10.853], [9.153, 5.465, 6.806], [4.396, 7.002, 14.474], [8.419, 1.511, 12.704], [6.089, 9.77, 7.016], [8.038, 1.004, 11.217], [6.417, 9.97, 13.652], [8.081, 5.749, 9.124], [10.457, 8.796, 11.039], [0.004, 4.56, 11.077], [5.876, 3.805, 6.396], [2.726, 8.025, 16.66], [0.173, 7.221, 11.283], [6.094, 6.436, 10.633], [1.072, 3.348, 10.887], [10.291, 7.312, 8.119], [7.688, 7.738, 7.594], [4.943, 3.433, 7.707], [1.095, 1.626, 18.228], [8.811, 6.591, 7.927], [9.366, 3.856, 6.653], [3.839, 0.305, 6.352], [3.921, 8.024, 10.932], [5.399, 0.698, 6.749], [2.008, 1.237, 13.111], [8.664, 5.734, 12.376], [6.413, 4.637, 13.262], [4.186, 5.449, 11.968], [10.24, 5.84, 12.003], [7.714, 4.417, 12.36], [5.242, 8.067, 8.806], [7.221, 4.069, 10.868], [2.508, 9.949, 14.949], [3.756, 8.474, 9.378], [8.5, 3.417, 5.264], [6.584, 8.789, 8.184], [5.001, 10.332, 14.326], [7.243, 0.775, 17.883], [1.533, 9.385, 7.203], [3.312, 3.668, 7.497], [7.314, 9.8, 9.233], [7.432, 0.799, 13.801], [0.505, 9.265, 9.596], [5.182, 1.82, 7.939], [0.712, 0.838, 12.299], [8.488, 3.081, 12.825], [2.724, 2.645, 13.575], [1.046, 8.33, 8.382], [3.341, 1.867, 15.027], [7.879, 9.645, 23.714], [4.381, 0.58, 25.241], [4.047, 5.851, 18.011], [0.811, 0.049, 19.691], [0.883, 9.395, 21.521], [4.395, 5.33, 20.086], [7.864, 6.376, 14.969], [4.357, 1.566, 21.66], [9.578, 2.695, 21.097], [9.626, 5.513, 23.433], [0.874, 4.394, 23.718], [2.629, 0.257, 23.43], [2.627, 5.504, 23.423], [3.892, 8.386, 19.212], [9.629, 0.262, 23.422], [0.473, 9.31, 16.532], [0.929, 5.27, 20.087], [6.128, 6.98, 24.815], [0.876, 0.579, 25.242], [4.587, 4.104, 21.621], [4.43, 10.365, 18.882], [0.874, 3.021, 25.192], [2.659, 3.892, 19.879], [5.398, 1.612, 19.342], [4.373, 3.022, 25.196], [7.806, 5.483, 19.802], [2.626, 2.978, 23.236], [7.721, 1.575, 21.081], [5.929, 2.579, 21.203], [7.876, 5.833, 25.248], [4.338, 9.308, 21.609], [8.043, 4.175, 21.42], [7.872, 6.899, 21.276], [0.788, 1.503, 21.178], [9.627, 8.236, 23.235], [6.127, 8.234, 23.232], [5.994, 8.02, 21.137], [9.628, 6.983, 24.82], [4.378, 5.831, 25.237], [4.39, 6.813, 21.544], [9.629, 2.986, 23.234], [2.783, 0.516, 19.824], [2.628, 6.978, 24.811], [2.628, 8.23, 23.227], [9.629, 1.729, 24.816], [6.129, 0.261, 23.424], [6.129, 1.727, 24.82], [2.632, 2.387, 21.189], [2.659, 6.384, 20.069], [7.879, 0.579, 25.242], [0.878, 9.644, 23.714], [2.628, 1.727, 24.82], [9.636, 7.922, 21.18], [8.492, 8.627, 16.721], [7.877, 8.274, 25.188], [2.672, 8.127, 21.168], [4.377, 8.272, 25.185], [7.88, 3.021, 25.19], [4.377, 4.389, 23.717], [6.129, 5.509, 23.426], [7.878, 4.396, 23.72], [1.428, 8.563, 19.112], [7.519, 6.418, 17.649], [6.066, 6.426, 19.783], [0.88, 8.273, 25.186], [4.379, 9.643, 23.714], [1.26, 6.162, 18.111], [7.901, -0.02, 19.807], [0.88, 5.832, 25.244], [6.188, 9.431, 19.566], [6.123, 2.982, 23.239], [9.483, 9.2, 19.477], [9.166, 10.117, 15.262], [1.762, 3.691, 14.514], [9.491, 1.287, 19.376], [0.793, 6.803, 21.46], [0.633, 5.776, 13.36], [4.344, 5.388, 14.564], [7.919, 9.402, 21.568], [6.234, 3.889, 19.424], [6.582, 2.489, 17.984], [10.181, 7.731, 17.846], [4.193, 0.091, 16.932], [9.443, 4.317, 14.822], [5.649, 2.823, 16.6], [8.229, 3.278, 17.723], [9.849, 0.909, 13.27], [1.426, 8.49, 15.129], [7.189, 7.386, 16.136], [2.833, 7.467, 14.3], [9.999, 3.794, 19.386], [-0.003, 8.787, 14.093], [9.604, 1.472, 16.451], [9.632, 6.426, 19.577], [0.434, 3.972, 16.842], [5.315, 7.507, 15.752], [0.724, 4.028, 21.653], [2.834, 7.16, 18.183], [0.511, 4.929, 15.034], [10.148, 2.585, 17.742], [0.512, 6.71, 15.784]]}, "run_times": ["melt and quench of 2 cells with the learned potential PET-MAD, 64 runs (173 atoms): 2,274 to 6,916 s each on 4 vCPUs (AMD EPYC, Intel Xeon).", "r²SCAN relaxation in VASP, 128 runs (173 atoms): 1,358 to 14,206 s each on 16 vCPUs (AMD EPYC, Intel Xeon).", "HSE06 single point in VASP, 4 runs (173 atoms): 2,264 to 3,886 s each on 16 vCPUs (AMD EPYC, Intel Xeon)."]}